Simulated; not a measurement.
{"formula": "TlIn2AlF6", "space_group": "P-1", "property": "Bader charges", "method": {"name": "r²SCAN, with Bader's analysis of the density", "program": "our DFT code", "known_error": "In our tests on over 100 crystals, our DFT code's and VASP's mean charges of an element differed by 0.01 e in the median, and by about 0.3 e at most, in perchlorates, where our DFT code's match a calculation with all the electrons."}, "notes": ["A Bader charge is not an oxidation state: in a salt it's usually smaller, and in an alloy it also counts how the atoms share the space.", "Our own script averages the atoms' charges, and gives any maximum of the density on a bond between two like atoms of a non-metal or metalloid to those atoms.", "The values leave out spin–orbit coupling.", "The remaining notes are on the crystal's structure and ground state.", "Without spin–orbit coupling, the gap in r²SCAN of a halide of Tl or Pb is typically about 10% too narrow.", "With spin–orbit coupling a gap in r²SCAN is usually too narrow, so it needn't be nearer the real one than the gap without."], "caution": "The crystal's structure or ground state is in some doubt; see the notes after the results.", "values": {"mean_charges_e": {"Tl": 0.75, "In": 0.96, "Al": 2.63, "F": -0.88}, "mean_basin_volumes_Å3": {"Tl": 30.1, "In": 26.2, "Al": 3.0, "F": 13.9}}, "structure": {"cell": {"a": 5.523, "b": 5.573, "c": 6.704, "alpha": 71.84, "beta": 70.37, "gamma": 62.24}, "sites": [["Tl", "1a", 0, 0, 0], ["In", "2i", 0.2368, 0.2424, 0.2792], ["Al", "1h", 0.5, 0.5, 0.5], ["F", "2i", 0.2206, 0.3699, 0.6091], ["F", "2i", 0.2578, 0.8318, 0.5782], ["F", "2i", 0.3985, 0.6159, 0.2484]], "relaxed_in": "r²SCAN", "starting_structure": "a calculated one from the Alexandria database"}, "ground_state": {"method": "r²SCAN", "program": "our DFT code", "energy_above_hull_meV_per_atom": 49, "magnetic_order": "none"}, "notes_on_the_results": {"notes": ["The remaining notes are on the crystal's structure and ground state.", "The crystal's relaxation moved far from the starting structure."]}, "run_times": {"this_property": ["Our DFT code, r²SCAN single point with Bader charges (10 atoms, 245 k-points): 9 s on 16 vCPUs (Intel Xeon)."]}}